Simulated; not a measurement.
{"formula": "LaAg2CuF8", "space_group": "P-1", "property": "magnetic ground state among collinear orders", "method": {"name": "r²SCAN+U (U = 3 eV on Cu)", "program": "dft", "known_error": "It can choose the wrong order, or give one to a crystal that really has none, and on three antiferromagnets of divalent Cu in our tests, r²SCAN with a U made the strongest coupling 1.3 to 1.9 times the measured one. Its competing phases and elements may have used any of our builds. Put on one zero, their energies agreed within 0.13 meV per atom in nine of ten, but about one magnetic run in fifty ended in another state."}, "notes": ["The moments are spins alone, and a site's is that within a sphere whose radius is about 0.4 of its atom's shortest bond.", "A label such as F1 counts that element's sites, in the structure's order.", "The polarisation is averaged over about 0.1 eV."], "caution": "Some of these results are doubtful; see the notes after them.", "values": {"magnetic_order": "ferrimagnetic", "kind_of_order_is_decided_in_this_method": false, "net_moment_μB_per_formula_unit": 0.0, "site_moments_μB": {"Ag": -0.32, "Cu": 0.77, "F1": -0.05, "F2": 0.04, "F4": -0.04}, "spin_polarisation_at_fermi_level_percent": 100, "whole_band_gap_of_the_insulating_spin_eV": 2.43, "list_of_orders": [{"order": "the ground state's order (spins opposed in none of the Ag–Ag pairs at 3.68 Å, all of the Ag–Cu pairs at 3.73 Å and none of the Ag–Ag pairs at 4.40 Å)", "energy_meV_per_magnetic_atom": 0}, {"order": "spins opposed in none of the Ag–Ag pairs at 3.68 Å, all of the Ag–Cu pairs at 3.73 Å and all of the Ag–Ag pairs at 4.40 Å", "energy_meV_per_magnetic_atom": 3.8}, {"order": "spins opposed in all of the Ag–Ag pairs at 3.68 Å, half of the Ag–Cu pairs at 3.73 Å and all of the Ag–Ag pairs at 4.40 Å", "energy_meV_per_magnetic_atom": 17.9}]}, "structure": {"cell": {"a": 4.086, "b": 5.289, "c": 8.054, "alpha": 88.92, "beta": 89.72, "gamma": 87.11}, "sites": [["Ag", "2i", 0.4648, 0.49, 0.2727], ["La", "1a", 0, 0, 0], ["Cu", "1b", 0, 0, 0.5], ["F", "2i", 0.0416, 0.3519, 0.8133], ["F", "2i", 0.0477, 0.137, 0.287], ["F", "2i", 0.3668, 0.7597, 0.4735], ["F", "2i", 0.5001, 0.7672, 0.9425]], "relaxed_in": "r²SCAN+U (U = 3 eV on Cu)", "starting_structure": "a calculated one from the Alexandria database"}, "ground_state": {"method": "r²SCAN+U", "program": "dft", "energy_above_hull_meV_per_atom": 76}, "notes_on_the_results": {"notes": ["Another order lies about as low in the rougher runs, and the net moment is small, so the kind of order isn't decided.", "By their coarse meshes of k-points, the list's energies can be several meV off.", "This is the lowest state found from 18 collinear starts. The list's distances and energies, per Cu, are from rougher runs with fewer k-points, on the structure relaxed from parallel spins. Some spins of a parallel start turned over by themselves, so there is no relaxed parallel state to compare with. The list leaves out further states, from +19.1 up.", "The electrons with a U may settle in several states, and this is the lowest that a search found in this cell.", "The ground state's Fermi level lies about 0.2 eV below a gap of about 1.7 eV, with 1 hole between them for every 12 atoms. It is a half-metal, with its gap in the spin of the negative moments.", "The crystal comes out as a metal with its U, which suits insulators: a U favours moments, and an order of charges or orbitals that would open a gap can be missed."]}}